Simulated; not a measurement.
{"formula": "Mn2P4O13", "space_group": "C222_1", "property": "band gap and magnetic moments under pressure", "method": {"name": "r²SCAN+U (U = 1.7 eV on Mn), from cells of slightly less and more volume with the shape and atoms relaxed, at 0 K", "program": "dft", "known_error": "In our tests of r²SCAN on nine mostly stiff crystals without moments, the gap's dE/d ln V was on average 1.0 eV from the measured one and its dE/dP 7 meV per GPa, though a soft crystal's error per GPa can be many times that, and those tests say nothing of a magnet's slopes."}, "notes": ["The remaining notes are on the crystal's structure and ground state.", "In our tests on oxides, the gap in r²SCAN with a U missed measured ones by 0.5 eV on average, and was about as often too wide as too narrow.", "r²SCAN+U can choose the wrong magnetic order, or give one to a crystal that really has none."], "caution": "Some of these results are doubtful; see the notes after them.", "values": {"gap_slope_with_pressure_meV_per_GPa": -12.8, "gap_slope_with_log_volume_eV": 0.65, "least_direct_gap_slope_with_log_volume_eV": 0.54, "log_moment_slope_with_log_volume": 0.12, "hydrostatic_bulk_modulus_GPa": 50.8}, "structure": {"cell": {"a": 6.969, "b": 15.646, "c": 8.225}, "sites": [["Mn", "8c", 0.219, 0.1458, 0.127], ["P", "8c", 0.2238, 0.4399, 0.2773], ["P", "8c", 0.2124, 0.3403, 0.9861], ["O", "4b", 0, 0.4401, 0.25], ["O", "8c", 0.0225, 0.3657, 0.9191], ["O", "8c", 0.1359, 0.1643, 0.3516], ["O", "8c", 0.2046, 0.0823, 0.601], ["O", "8c", 0.2082, 0.0267, 0.1756], ["O", "8c", 0.2125, 0.1291, 0.8917], ["O", "8c", 0.2178, 0.2645, 0.1004]], "relaxed_in": "r²SCAN+U (U = 1.7 eV on Mn)", "starting_structure": "a calculated one from the Materials Project"}, "ground_state": {"method": "r²SCAN+U", "program": "dft", "energy_above_hull_meV_per_atom": 40, "band_gap_eV": 1.77, "magnetic_order": "antiferromagnetic"}, "notes_on_the_results": {"notes": ["With 2% less and more volume (steps of 0.02 in ln V), and the shape and atoms relaxed, in the same magnetic order, the pressure changes by +1.18 and −0.86 GPa, which is a bulk modulus of 50.8 GPa. Each 1% of volume changes a by 0.65%, b by 0.31% and c by 0.04%.", "The r²SCAN+U gap changes by −16 meV when squeezed and by +10 meV when stretched, so dE/d ln V is 0.65 eV and dE/dP is −12.8 meV per GPa. The two sides differ, so that slope is rough.", "The least direct gap changes by −14 meV when squeezed and by +8 meV when stretched, so its dE/d ln V is 0.54 eV and its dE/dP is −10.6 meV per GPa. The two sides differ, so that slope is rough.", "The integral of the spin density's size, which is 0.44 μB per atom, changes by −0.26% when squeezed and by +0.22% when stretched, so d ln m/d ln V is 0.12.", "Its elastic constants didn't settle whether the structure is mechanically stable, and these results are for it with its symmetry kept.", "A slope of under 1 eV in the volume is within the method's error, so even its sign is unsure.", "The remaining notes are on the crystal's structure and ground state.", "Another structure of this formula, one from the Materials Project in space group P2_1/c, lies 30 meV per atom below the crystal."]}, "run_times": {"this_property": ["r²SCAN+U relaxation in a fixed cell, 8 runs (76 atoms, 48 k-points, spin-polarised): from 2.5 min (5 steps) to 8.0 min (7 steps) on 16 vCPUs, summing to 34 min.", "r²SCAN+U single point with band energies, 3 runs (76 atoms, 48 k-points, bands at 34 k-points, spin-polarised): 2.5 to 5.7 min each on 16 vCPUs (Intel Xeon), summing to 12 min.", "Together these used 12 vCPU-hours."]}}